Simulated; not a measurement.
{"formula": "Ba2Pd4GeAs3", "space_group": "P-4m2", "property": "orbital make-up of the electronic states", "method": {"name": "r²SCAN, with Löwdin's projections of the states", "program": "our DFT code", "known_error": "In our tests on 61 crystals, our DFT code and VASP agreed within 0.05 eV on a centre and 1 point on a share nine times in ten, but another choice of orbitals often changes a share by 10 to 60% of itself, and typically moves a centre by 0.1 eV, or by 0.3 for an early metal's d and 0.7 for a metal's p."}, "notes": ["Our DFT code projects the states on free atoms' orbitals, made orthogonal by Löwdin's method, and our own script averages over energy, so counts and shares are approximate.", "A shell's centre is the mean energy of the middle 80% of its filled states, over all its element's atoms, and its marks are the means around their 10% and 90% points. Its count includes its share of the bonds, so a formally empty shell has one too.", "Energies are from the Fermi level, and states are counted down to −12 eV, or −17 for Ba 5p, Ge 4s, Ge 4p, As 4s and As 4p. A shell may have gaps between its marks, so its centre is a mean and needn't be a level. Weight in a distant band can pull a mark far out, and the centre too.", "Densities of states are of both spins, and are converged to about 5%, except beside narrow peaks and in dips. Those at the Fermi level are averaged over about 0.1 eV, so beside a steep edge they take in its tail.", "The rest of the states lies in shells that aren't named, such as most elements' outer s, or in no orbital, as between the atoms. Most metals' empty p shells aren't projected on, so their neighbours' counts and shares take in part of that weight.", "The empty d shell of Ba is projected on for the shares, and not for the counts.", "The d shell of Ba is wide enough to take in part of the neighbours' states, so its weight at the Fermi level can be too high.", "These states are calculated without spin–orbit coupling, which would split Ba 5p."], "values": {"filled_shells": {"Ba 5p": {"electrons_per_atom": 6.0, "centre_eV": -13.18, "lower_mark_eV": -13.5, "upper_mark_eV": -11.5}, "Pd 4d": {"electrons_per_atom": 9.3, "centre_eV": -3.2, "lower_mark_eV": -4.7, "upper_mark_eV": -1.5}, "Ge 4s": {"electrons_per_atom": 1.6, "centre_eV": -8.21, "lower_mark_eV": -9.9, "upper_mark_eV": -1.9}, "Ge 4p": {"electrons_per_atom": 2.8, "centre_eV": -2.9, "lower_mark_eV": null, "upper_mark_eV": -0.4}, "As 4s": {"electrons_per_atom": 1.7, "centre_eV": -11.08, "lower_mark_eV": -12.4, "upper_mark_eV": -5.8}, "As 4p": {"electrons_per_atom": 3.9, "centre_eV": -3.24, "lower_mark_eV": -5.3, "upper_mark_eV": -0.5}}, "states_at_the_fermi_level_per_eV_per_atom": 0.56, "mean_states_per_eV_per_atom_in_ranges_from_the_fermi_level": {"−1.5 to 0 eV": 0.59, "−0.3 to 0 eV": 0.59, "0 to 0.3 eV": 0.5, "0 to 1.5 eV": 0.37}, "shares_at_the_fermi_level_percent": {"As 4p": 36, "Pd 4d": 31, "Ba 5d": 16, "Ge 4p": 8, "As 4s": 2, "Ge 4s": 2, "the rest": 6}, "states_at_the_fermi_level_per_eV_per_atom_of_its_element": {"Ba 5d": 0.45, "Pd 4d": 0.43, "Ge 4s": 0.1, "Ge 4p": 0.45, "As 4s": 0.043, "As 4p": 0.66}}, "structure": {"cell": {"a": 4.521, "c": 10.311}, "sites": [["Ba", "2g", 0, 0.5, 0.25], ["Pd", "1a", 0, 0, 0], ["Pd", "1b", 0.5, 0.5, 0], ["Pd", "2g", 0, 0.5, 0.6186], ["Ge", "1c", 0.5, 0.5, 0.5], ["As", "1d", 0, 0, 0.5], ["As", "2g", 0, 0.5, 0.8758]], "relaxed_in": "r²SCAN", "starting_structure": "a calculated one from the Alexandria database"}, "ground_state": {"method": "r²SCAN", "program": "our DFT code", "energy_above_hull_meV_per_atom": 53, "magnetic_order": "none"}, "notes_on_the_results": {"notes": ["Part of Ge 4p lies far down, among the s bands, which pull its lower mark down to −7.0 eV, so that isn't given as a value.", "Within 1.5 eV of the Fermi level the density of states, per eV and atom and averaged over about 0.1 eV, is highest (0.88) at −0.90 eV. It stays above half of that from −1.13 to +0.47 eV. Within 1.5 eV of the Fermi level it is lowest (0.24) at the upper end of that range."]}, "run_times": {"this_property": ["Our DFT code, r²SCAN single point with density of states, 2 runs (10 atoms, 256 k-points, 1,575-point k-mesh for the density of states): 36 to 50 s each on 16 vCPUs (AMD EPYC).", "Of these, the runs added for the analysis of the shells (methods run: r²SCAN) used 9.6 vCPU-minutes.", "Of these, the runs added for the analysis of the Fermi level (methods run: r²SCAN) used 13 vCPU-minutes.", "A calculation may also rest on runs that weren't added for it."]}}